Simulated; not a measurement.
{"formula": "HfTiAs2", "space_group": "P-3m1", "property": "Bader charges", "method": {"name": "r²SCAN, with Bader's analysis of the density", "program": "our DFT code", "known_error": "In our tests on over 100 crystals, our DFT code's and VASP's mean charges of an element differed by 0.01 e in the median, and by about 0.3 e at most, in perchlorates, where our DFT code's match a calculation with all the electrons."}, "notes": ["A Bader charge is not an oxidation state: in a salt it's usually smaller, and in an alloy it also counts how the atoms share the space.", "Our own script averages the atoms' charges, and gives any maximum of the density on a bond between two like atoms of a non-metal or metalloid to those atoms.", "Electrons between the atoms, as in an electride, count as an atom's unless the density has a maximum there.", "The values leave out spin–orbit coupling."], "values": {"mean_charges_e": {"Hf": 1.66, "Ti": 1.42, "As": -1.54}, "mean_basin_volumes_Å3": {"Hf": 14.2, "Ti": 10.7, "As": 25.5}}, "structure": {"cell": {"a": 3.747, "c": 6.236}, "sites": [["Hf", "1a", 0, 0, 0], ["Ti", "1b", 0, 0, 0.5], ["As", "2d", "1/3", "2/3", 0.262]], "relaxed_in": "r²SCAN", "starting_structure": "a calculated one from the Alexandria database"}, "ground_state": {"method": "r²SCAN", "program": "our DFT code", "energy_above_hull_meV_per_atom": 22, "magnetic_order": "none"}, "notes_on_the_results": {"notes": ["The remaining notes are on the crystal's structure and ground state.", "The crystal lies 22 meV per atom above another structure of this formula, one from OQMD in space group P6_3mc."]}, "run_times": {"this_property": ["Our DFT code, r²SCAN single point with Bader charges (4 atoms, 3,300 k-points): 51 s on 4 vCPUs (Intel Xeon)."]}}